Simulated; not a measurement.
{"material": "amorphous AlLaO₃ on Ge", "family": "amorphous insulators on silicon, germanium and other cubic channels", "design": {"channel": "Ge", "host": "Al", "guest": "La", "share": 0.5, "nitrogen": 0}, "what": "one periodic stack of amorphous AlLaO₃ and Ge(001), with two interfaces", "formula": "Al26La26Ge88O94", "method": "A stack is periodic, with two abrupt interfaces on Ge(001), and has no native oxide, interlayer, hydrogen or fixed charge. The insulator has just enough extra anions to take the electrons of the faces' cut bonds. The insulator was melted and quenched between the faces by the learned potential PET-MAD, with every mass set to 25 u, under restraints that keep the channel whole, its back bonds free of anions, the anions apart and the film unpolarised. Then r²SCAN relaxed it for up to about eight steps at one k-point, with the channel's inner planes held, and lined up the two sides by the potentials at their atoms. The insulator's edges are medians over 6 cells of the glass alone, which PET-MAD quenched and r²SCAN relaxed. They are from PBE0 with 1/ε∞ of exact exchange, in one snapshot of PET-MAD's zero-point and 300 K vibrations. The channel's edges are HSE06's at r²SCAN's lattice, with the valence edge raised as spin–orbit coupling raises r²SCAN's. The code is our DFT code, but for the channel's lattice and spin–orbit shift and the glass's ε∞, which are VASP's.", "check_against_measurements": {"summary": "This method failed its check, against internal photoemission from one group on 12 channels and photoemission from seven groups on silicon. Between channels, a change in the insulator's conduction edge over the channel's valence edge was 0.68 eV off (root mean square), where 0.5 was allowed and predicting no change gives 0.70. A change of insulator was 0.69 eV off for electrons, against 0.64, and 0.87 for holes, against 0.92. Without silica, both were about twice as far off as predicting no change. Against internal photoemission, the conduction edges of insulators other than silica lay 0.5 eV too low on silicon, on average, and 0.5 eV too high on germanium. Barriers for holes were 0.7 eV too high on average, and Al₂O₃'s and HfO₂'s on silicon 0.9 to 2.3 eV too high. Nine of the alloy channels weren't compared, SiGe among them. The channel's gap, which the barrier for electrons subtracts, is unchecked, as are the density, the permittivity and the bonds.", "properties": {}}, "caveats": ["The potential feels no long-range field, and it sets where the ions near the interface end up, and so the interface's dipole. Melting eight pairs again in r²SCAN moved their mean barriers by up to 0.7 eV, and the standard errors leave that out.", "A stack has a gap if r²SCAN gives it over 0.3 eV at its one k-point. The others are averaged in, and the mean is unsound if they are the majority.", "By our own rule, a cell is partly crystallised if its cations' strongest Bragg peak is over half a perfect crystal's. Glassy ones have 0.15 to 0.4 of it, and some lie between.", "The hybrid's gaps of these glasses can miss those of real films by about 2 eV either way. Silica's is 9.9 eV against a measured 8.9 (Afanas'ev and Stesmans, 2000)."], "against_photoemission": "This very pair wasn't compared. In the check's Al₂O₃ on Ge, the insulator's conduction edge over the channel's valence edge is 0.58 eV above one group's measured value, and the barrier for holes is 0.48 eV above what follows from that group's gap of the insulator. In the check's Hf₂La₂O₇ on Ge, the insulator's conduction edge over the channel's valence edge is 0.71 eV above one group's measured value, and the barrier for holes is 0.65 eV below what follows from that group's gap of the insulator. This design may miss by another amount.", "this_stack": {"electron_barrier_ev": 3.242, "hole_barrier_ev": 2.282, "r2scan_gap_at_one_k_point_ev": 0.97}, "mean_of_all_stacks": {"electron_barrier_ev": 3.098, "hole_barrier_ev": 2.426, "percent_with_a_gap": 100.0}, "partly_crystallised": false, "strongest_bragg_peak_of_the_cations": 0.217, "mean_atom_of_the_channel_faces": {"bonds_to_insulator_anions": 2.0, "bonds_to_insulator_cations": 0.0, "bonds_along_the_face": 0.0, "share_with_under_four_bonds": 0.0}, "largest_force_left_ev_angstrom": 0.155, "quench_ps": 14.1, "structure_from_learned_potential": {"lattice_angstrom": [[11.361, 0.0, 0.0], [0.0, 11.361, 0.0], [0.0, 0.0, 32.632]], "sites_fractional": [["Ge", 0.9794, 0.972, 0.4336], ["Ge", 0.2567, 0.2958, 0.4468], ["Ge", 0.0272, 0.5387, 0.4316], ["Ge", 0.2415, 0.7359, 0.4317], ["Ge", 0.5184, 0.0395, 0.443], ["Ge", 0.737, 0.2291, 0.4289], ["Ge", 0.4764, 0.4898, 0.4344], ["Ge", 0.7688, 0.7676, 0.4391], ["Ge", 0.1271, 0.382, 0.3931], ["Ge", 0.3628, 0.1376, 0.4005], ["Ge", 0.1243, 0.8725, 0.3905], ["Ge", 0.3735, 0.6229, 0.3886], ["Ge", 0.6223, 0.3788, 0.3929], ["Ge", 0.874, 0.1142, 0.3895], ["Ge", 0.6206, 0.8821, 0.3981], ["Ge", 0.8723, 0.6329, 0.3916], ["Ge", 0.0012, 0.2498, 0.3502], ["Ge", 0.2522, 0.0045, 0.3514], ["Ge", 0.9996, 0.7511, 0.3471], ["Ge", 0.2488, 0.499, 0.3466], ["Ge", 0.495, 0.25, 0.351], ["Ge", 0.7451, 0.9942, 0.3482], ["Ge", 0.5034, 0.7541, 0.3504], ["Ge", 0.7498, 0.5009, 0.3495], ["Ge", 0.125, 0.125, 0.3046], ["Ge", 0.375, 0.375, 0.3046], ["Ge", 0.125, 0.625, 0.3046], ["Ge", 0.375, 0.875, 0.3046], ["Ge", 0.625, 0.125, 0.3046], ["Ge", 0.875, 0.375, 0.3046], ["Ge", 0.625, 0.625, 0.3046], ["Ge", 0.875, 0.875, 0.3046], ["Ge", 0.0, 0.0, 0.2611], ["Ge", 0.25, 0.25, 0.2611], ["Ge", 0.0, 0.5, 0.2611], ["Ge", 0.25, 0.75, 0.2611], ["Ge", 0.5, 0.0, 0.2611], ["Ge", 0.75, 0.25, 0.2611], ["Ge", 0.5, 0.5, 0.2611], ["Ge", 0.75, 0.75, 0.2611], ["Ge", 0.125, 0.375, 0.2176], ["Ge", 0.375, 0.125, 0.2176], ["Ge", 0.125, 0.875, 0.2176], ["Ge", 0.375, 0.625, 0.2176], ["Ge", 0.625, 0.375, 0.2176], ["Ge", 0.875, 0.125, 0.2176], ["Ge", 0.625, 0.875, 0.2176], ["Ge", 0.875, 0.625, 0.2176], ["Ge", 0.0, 0.25, 0.1741], ["Ge", 0.25, 0.0, 0.1741], ["Ge", 0.0, 0.75, 0.1741], ["Ge", 0.25, 0.5, 0.1741], ["Ge", 0.5, 0.25, 0.1741], ["Ge", 0.75, 0.0, 0.1741], ["Ge", 0.5, 0.75, 0.1741], ["Ge", 0.75, 0.5, 0.1741], ["Ge", 0.125, 0.125, 0.1306], ["Ge", 0.375, 0.375, 0.1306], ["Ge", 0.125, 0.625, 0.1306], ["Ge", 0.375, 0.875, 0.1306], ["Ge", 0.625, 0.125, 0.1306], ["Ge", 0.875, 0.375, 0.1306], ["Ge", 0.625, 0.625, 0.1306], ["Ge", 0.875, 0.875, 0.1306], ["Ge", 0.0018, 0.9992, 0.0857], ["Ge", 0.2613, 0.2421, 0.087], ["Ge", 0.0068, 0.4938, 0.0883], ["Ge", 0.2618, 0.7405, 0.088], ["Ge", 0.5076, 0.9962, 0.084], ["Ge", 0.7568, 0.2446, 0.0843], ["Ge", 0.5081, 0.492, 0.0886], ["Ge", 0.7415, 0.7575, 0.0893], ["Ge", 0.1414, 0.3733, 0.0463], ["Ge", 0.3913, 0.1242, 0.0396], ["Ge", 0.1419, 0.8714, 0.0479], ["Ge", 0.3856, 0.6106, 0.0451], ["Ge", 0.6336, 0.3766, 0.0426], ["Ge", 0.8764, 0.117, 0.037], ["Ge", 0.6311, 0.8725, 0.0375], ["Ge", 0.8715, 0.6269, 0.0546], ["Ge", 0.0348, 0.2375, 0.0039], ["Ge", 0.2396, 0.0132, 0.002], ["Ge", 0.9977, 0.7487, 0.0153], ["Ge", 0.2858, 0.4671, 0.9994], ["Ge", 0.5064, 0.267, 0.9957], ["Ge", 0.793, 0.9476, 0.9904], ["Ge", 0.5204, 0.7158, 0.0003], ["Ge", 0.7461, 0.5327, 0.0054], ["O", 0.5782, 0.5767, 0.898], ["O", 0.6664, 0.4395, 0.5975], ["O", 0.1121, 0.8981, 0.611], ["O", 0.1116, 0.1245, 0.9046], ["O", 0.5082, 0.5656, 0.4794], ["O", 0.856, 0.1386, 0.8973], ["O", 0.7123, 0.8766, 0.8436], ["O", 0.1391, 0.1272, 0.9897], ["O", 0.0129, 0.6979, 0.7525], ["O", 0.4278, 0.0328, 0.5805], ["O", 0.0085, 0.314, 0.9581], ["La", 0.9555, 0.7194, 0.613], ["La", 0.051, 0.2924, 0.7447], ["O", 0.925, 0.489, 0.5991], ["O", 0.8104, 0.6962, 0.6648], ["La", 0.0594, 0.1649, 0.5292], ["O", 0.9376, 0.0005, 0.8257], ["Al", 0.5563, 0.857, 0.8441], ["O", 0.0338, 0.5179, 0.8999], ["La", 0.1114, 0.474, 0.5431], ["O", 0.7689, 0.9383, 0.9381], ["O", 0.7318, 0.6377, 0.7754], ["O", 0.8356, 0.2799, 0.4659], ["La", 0.837, 0.831, 0.7886], ["La", 0.2179, 0.7208, 0.9388], ["La", 0.8032, 0.2833, 0.9381], ["O", 0.5414, 0.225, 0.8332], ["Al", 0.7607, 0.8429, 0.6746], ["La", 0.705, 0.3141, 0.6589], ["La", 0.5146, 0.3782, 0.8885], ["O", 0.3368, 0.1903, 0.9015], ["O", 0.3003, 0.7971, 0.4769], ["Al", 0.5132, 0.5328, 0.7003], ["Al", 0.7299, 0.6224, 0.5304], ["O", 0.8372, 0.9076, 0.7153], ["O", 0.6536, 0.6434, 0.9822], ["O", 0.4487, 0.2285, 0.549], ["O", 0.7917, 0.2686, 0.7924], ["O", 0.1205, 0.9054, 0.7816], ["O", 0.2457, 0.0561, 0.5253], ["La", 0.3406, 0.1491, 0.8274], ["Al", 0.0387, 0.0359, 0.6135], ["O", 0.4301, 0.7121, 0.9565], ["O", 0.5033, 0.72, 0.8238], ["O", 0.1811, 0.3129, 0.4941], ["O", 0.2362, 0.5077, 0.951], ["O", 0.6895, 0.0567, 0.7754], ["La", 0.3407, 0.514, 0.7991], ["O", 0.5632, 0.4539, 0.8122], ["La", 0.8527, 0.5654, 0.7148], ["O", 0.4473, 0.6338, 0.6653], ["La", 0.7617, 0.0549, 0.5969], ["O", 0.8092, 0.2539, 0.5995], ["Al", 0.3942, 0.0882, 0.5311], ["Al", 0.5558, 0.9816, 0.7706], ["O", 0.2234, 0.6854, 0.6288], ["O", 0.5379, 0.8247, 0.8958], ["O", 0.5986, 0.834, 0.7611], ["Al", 0.1382, 0.793, 0.7448], ["O", 0.3885, 0.3771, 0.4597], ["O", 0.4772, 0.0026, 0.4946], ["Al", 0.2136, 0.8347, 0.6449], ["O", 0.9432, 0.3406, 0.5391], ["La", 0.7791, 0.4711, 0.8222], ["La", 0.7298, 0.1273, 0.8434], ["La", 0.4984, 0.7705, 0.5115], ["O", 0.3335, 0.8011, 0.5627], ["O", 0.9463, 0.4694, 0.7759], ["La", 0.1757, 0.341, 0.9051], ["Al", 0.9987, 0.4433, 0.6435], ["Al", 0.8697, 0.3957, 0.4963], ["O", 0.5829, 0.6203, 0.5497], ["O", 0.5615, 0.8332, 0.5793], ["O", 0.3821, 0.307, 0.7762], ["O", 0.4096, 0.4197, 0.6969], ["O", 0.3285, 0.6732, 0.8838], ["Al", 0.4575, 0.1738, 0.6018], ["Al", 0.0655, 0.5703, 0.7791], ["La", 0.241, 0.5372, 0.6811], ["Al", 0.051, 0.0423, 0.79], ["O", 0.7125, 0.7149, 0.4864], ["O", 0.057, 0.6352, 0.9829], ["Al", 0.5342, 0.318, 0.7891], ["La", 0.6303, 0.6624, 0.6217], ["O", 0.3932, 0.3656, 0.9785], ["La", 0.1548, 0.8754, 0.524], ["Al", 0.5845, 0.6853, 0.7791], ["O", 0.9722, 0.4991, 0.4803], ["Al", 0.2639, 0.6679, 0.578], ["O", 0.8771, 0.669, 0.8431], ["O", 0.8829, 0.8639, 0.4562], ["O", 0.9185, 0.701, 0.9218], ["O", 0.3584, 0.8881, 0.6437], ["La", 0.4982, 0.4371, 0.5405], ["La", 0.2584, 0.8034, 0.8313], ["Al", 0.4718, 0.6868, 0.9023], ["La", 0.9794, 0.9815, 0.8967], ["O", 0.447, 0.0253, 0.7362], ["La", 0.4352, 0.8155, 0.7074], ["O", 0.9136, 0.3783, 0.6828], ["O", 0.9832, 0.0915, 0.7442], ["O", 0.1275, 0.1598, 0.603], ["O", 0.3201, 0.5336, 0.5606], ["Al", 0.7244, 0.1914, 0.7516], ["O", 0.8076, 0.6852, 0.5698], ["O", 0.6338, 0.14, 0.4563], ["O", 0.8354, 0.4938, 0.9624], ["O", 0.174, 0.4831, 0.7528], ["O", 0.7826, 0.16, 0.704], ["O", 0.4897, 0.9773, 0.8201], ["O", 0.1874, 0.2623, 0.6917], ["O", 0.933, 0.8704, 0.9889], ["O", 0.177, 0.8285, 0.6955], ["La", 0.7368, 0.7385, 0.9018], ["Al", 0.9628, 0.5698, 0.9444], ["La", 0.3956, 0.2198, 0.708], ["O", 0.6089, 0.8263, 0.672], ["O", 0.5963, 0.2743, 0.7415], ["O", 0.1206, 0.6763, 0.5542], ["O", 0.6593, 0.5064, 0.6867], ["O", 0.4899, 0.6101, 0.7463], ["O", 0.7588, 0.4678, 0.5238], ["O", 0.1029, 0.7827, 0.883], ["O", 0.9561, 0.0271, 0.5667], ["O", 0.8121, 0.8915, 0.6267], ["Al", 0.4291, 0.8877, 0.5968], ["O", 0.0326, 0.5766, 0.6687], ["Al", 0.0162, 0.653, 0.8685], ["O", 0.0524, 0.0166, 0.478], ["O", 0.3498, 0.2358, 0.6325], ["Al", 0.8938, 0.0502, 0.7031], ["O", 0.3203, 0.3953, 0.857], ["O", 0.1384, 0.6322, 0.4536], ["Al", 0.812, 0.397, 0.5765], ["O", 0.2616, 0.957, 0.9516], ["O", 0.9501, 0.0665, 0.6544], ["O", 0.7256, 0.3484, 0.8791], ["O", 0.592, 0.2552, 0.9511], ["Al", 0.1965, 0.2569, 0.637], ["O", 0.1424, 0.1669, 0.798], ["O", 0.2685, 0.7213, 0.7627], ["O", 0.5876, 0.1643, 0.6292], ["O", 0.1406, 0.3999, 0.6242], ["O", 0.2686, 0.9794, 0.8647], ["Al", 0.253, 0.0619, 0.9096], ["O", 0.1196, 0.6117, 0.8269]]}, "structure_after_r2scan": {"lattice_angstrom": [[11.361, 0.0, 0.0], [0.0, 11.361, 0.0], [0.0, 0.0, 32.632]], "sites_fractional": [["Ge", 0.9726, 0.9734, 0.431], ["Ge", 0.2528, 0.2947, 0.4419], ["Ge", 0.0219, 0.5382, 0.4278], ["Ge", 0.2359, 0.7353, 0.4296], ["Ge", 0.5157, 0.0397, 0.4401], ["Ge", 0.7346, 0.2286, 0.4273], ["Ge", 0.4726, 0.4894, 0.4322], ["Ge", 0.7632, 0.7684, 0.4351], ["Ge", 0.1227, 0.3822, 0.3906], ["Ge", 0.3612, 0.1367, 0.3989], ["Ge", 0.1208, 0.8747, 0.3895], ["Ge", 0.3707, 0.6238, 0.3873], ["Ge", 0.6205, 0.3793, 0.3923], ["Ge", 0.8706, 0.1162, 0.3875], ["Ge", 0.6157, 0.8823, 0.3963], ["Ge", 0.8683, 0.6339, 0.3893], ["Ge", 0.9998, 0.2488, 0.3483], ["Ge", 0.2514, 0.0035, 0.3499], ["Ge", 0.999, 0.7509, 0.346], ["Ge", 0.2475, 0.4986, 0.3454], ["Ge", 0.4942, 0.2497, 0.3501], ["Ge", 0.7431, 0.9928, 0.3469], ["Ge", 0.5017, 0.7527, 0.3487], ["Ge", 0.7483, 0.499, 0.3481], ["Ge", 0.125, 0.125, 0.3046], ["Ge", 0.375, 0.375, 0.3046], ["Ge", 0.125, 0.625, 0.3046], ["Ge", 0.375, 0.875, 0.3046], ["Ge", 0.625, 0.125, 0.3046], ["Ge", 0.875, 0.375, 0.3046], ["Ge", 0.625, 0.625, 0.3046], ["Ge", 0.875, 0.875, 0.3046], ["Ge", 0.0, 0.0, 0.2611], ["Ge", 0.25, 0.25, 0.2611], ["Ge", 0.0, 0.5, 0.2611], ["Ge", 0.25, 0.75, 0.2611], ["Ge", 0.5, 0.0, 0.2611], ["Ge", 0.75, 0.25, 0.2611], ["Ge", 0.5, 0.5, 0.2611], ["Ge", 0.75, 0.75, 0.2611], ["Ge", 0.125, 0.375, 0.2176], ["Ge", 0.375, 0.125, 0.2176], ["Ge", 0.125, 0.875, 0.2176], ["Ge", 0.375, 0.625, 0.2176], ["Ge", 0.625, 0.375, 0.2176], ["Ge", 0.875, 0.125, 0.2176], ["Ge", 0.625, 0.875, 0.2176], ["Ge", 0.875, 0.625, 0.2176], ["Ge", 0.0, 0.25, 0.1741], ["Ge", 0.25, 0.0, 0.1741], ["Ge", 0.0, 0.75, 0.1741], ["Ge", 0.25, 0.5, 0.1741], ["Ge", 0.5, 0.25, 0.1741], ["Ge", 0.75, 0.0, 0.1741], ["Ge", 0.5, 0.75, 0.1741], ["Ge", 0.75, 0.5, 0.1741], ["Ge", 0.125, 0.125, 0.1306], ["Ge", 0.375, 0.375, 0.1306], ["Ge", 0.125, 0.625, 0.1306], ["Ge", 0.375, 0.875, 0.1306], ["Ge", 0.625, 0.125, 0.1306], ["Ge", 0.875, 0.375, 0.1306], ["Ge", 0.625, 0.625, 0.1306], ["Ge", 0.875, 0.875, 0.1306], ["Ge", 0.9983, 0.0012, 0.0855], ["Ge", 0.2576, 0.2456, 0.0865], ["Ge", 0.0035, 0.4981, 0.0885], ["Ge", 0.2568, 0.7453, 0.0878], ["Ge", 0.5041, 0.9992, 0.0849], ["Ge", 0.7546, 0.2454, 0.0844], ["Ge", 0.504, 0.4954, 0.0889], ["Ge", 0.7395, 0.7572, 0.0899], ["Ge", 0.1332, 0.3765, 0.0459], ["Ge", 0.3882, 0.1263, 0.0393], ["Ge", 0.1348, 0.8737, 0.0462], ["Ge", 0.378, 0.6126, 0.0454], ["Ge", 0.63, 0.3792, 0.0436], ["Ge", 0.8713, 0.1164, 0.0361], ["Ge", 0.6238, 0.8709, 0.0394], ["Ge", 0.8673, 0.6286, 0.0534], ["Ge", 0.0271, 0.2407, 0.0034], ["Ge", 0.2335, 0.0192, 0.0015], ["Ge", 0.9872, 0.7545, 0.0133], ["Ge", 0.2779, 0.4702, 0.9998], ["Ge", 0.5007, 0.2738, 0.9964], ["Ge", 0.7772, 0.946, 0.9911], ["Ge", 0.5127, 0.7162, 0.0007], ["Ge", 0.7385, 0.5338, 0.0051], ["O", 0.5598, 0.5692, 0.8979], ["O", 0.6477, 0.4274, 0.5913], ["O", 0.1013, 0.891, 0.6089], ["O", 0.1108, 0.1487, 0.9048], ["O", 0.5025, 0.5626, 0.4774], ["O", 0.8425, 0.1195, 0.8984], ["O", 0.6929, 0.8722, 0.839], ["O", 0.1424, 0.1409, 0.9906], ["O", 0.0042, 0.6957, 0.7492], ["O", 0.4126, 0.0315, 0.576], ["O", 0.9972, 0.3153, 0.9578], ["La", 0.9487, 0.7122, 0.6097], ["La", 0.0382, 0.2914, 0.7404], ["O", 0.8931, 0.4853, 0.6007], ["O", 0.8014, 0.6955, 0.6613], ["La", 0.0484, 0.165, 0.5273], ["O", 0.9278, 0.0025, 0.8213], ["Al", 0.5381, 0.8445, 0.8387], ["O", 0.0219, 0.5187, 0.8993], ["La", 0.1156, 0.4718, 0.537], ["O", 0.728, 0.9216, 0.9423], ["O", 0.7209, 0.6341, 0.7702], ["O", 0.8322, 0.2749, 0.4655], ["La", 0.8204, 0.8265, 0.7846], ["La", 0.2052, 0.7274, 0.9379], ["La", 0.7961, 0.2786, 0.9349], ["O", 0.5302, 0.216, 0.8286], ["Al", 0.7518, 0.8422, 0.6705], ["La", 0.7001, 0.3044, 0.6539], ["La", 0.5047, 0.3679, 0.8847], ["O", 0.3414, 0.1918, 0.898], ["O", 0.2921, 0.7942, 0.4751], ["Al", 0.5062, 0.527, 0.6938], ["Al", 0.7267, 0.6224, 0.5257], ["O", 0.8261, 0.9048, 0.7119], ["O", 0.6426, 0.6408, 0.9824], ["O", 0.438, 0.227, 0.5445], ["O", 0.779, 0.2634, 0.7875], ["O", 0.1125, 0.9043, 0.7781], ["O", 0.2354, 0.0538, 0.5199], ["La", 0.3255, 0.1467, 0.824], ["Al", 0.0272, 0.0291, 0.6102], ["O", 0.4217, 0.7172, 0.957], ["O", 0.4891, 0.7064, 0.8179], ["O", 0.1765, 0.307, 0.4887], ["O", 0.2283, 0.5134, 0.9518], ["O", 0.6721, 0.0509, 0.773], ["La", 0.3347, 0.5133, 0.7945], ["O", 0.5529, 0.4463, 0.8073], ["La", 0.8449, 0.5593, 0.71], ["O", 0.4459, 0.6277, 0.6578], ["La", 0.7435, 0.0427, 0.5884], ["O", 0.7951, 0.2436, 0.5915], ["Al", 0.3828, 0.0871, 0.5265], ["Al", 0.5384, 0.9759, 0.7675], ["O", 0.214, 0.6805, 0.6256], ["O", 0.516, 0.8172, 0.8903], ["O", 0.5858, 0.8296, 0.7573], ["Al", 0.1319, 0.7881, 0.7429], ["O", 0.3855, 0.3723, 0.4541], ["O", 0.4702, 0.0013, 0.4907], ["Al", 0.2053, 0.8289, 0.6422], ["O", 0.9406, 0.3471, 0.5372], ["La", 0.7669, 0.4681, 0.8174], ["La", 0.7261, 0.1246, 0.8401], ["La", 0.4911, 0.7692, 0.5089], ["O", 0.3269, 0.7979, 0.5597], ["O", 0.9361, 0.4669, 0.7725], ["La", 0.1694, 0.3549, 0.9034], ["Al", 0.9853, 0.4348, 0.6395], ["Al", 0.8664, 0.3957, 0.4938], ["O", 0.5822, 0.6229, 0.5465], ["O", 0.5548, 0.8395, 0.5746], ["O", 0.3698, 0.2999, 0.7725], ["O", 0.4017, 0.4152, 0.6922], ["O", 0.3125, 0.6728, 0.8843], ["Al", 0.446, 0.1711, 0.5974], ["Al", 0.0551, 0.5685, 0.7763], ["La", 0.23, 0.5261, 0.6769], ["Al", 0.041, 0.0402, 0.7848], ["O", 0.7052, 0.7124, 0.4813], ["O", 0.0449, 0.6419, 0.9803], ["Al", 0.5221, 0.3096, 0.7849], ["La", 0.6248, 0.6609, 0.6181], ["O", 0.3832, 0.367, 0.9796], ["La", 0.1439, 0.8752, 0.5223], ["Al", 0.5727, 0.6794, 0.7733], ["O", 0.9669, 0.4982, 0.4762], ["Al", 0.2574, 0.6654, 0.575], ["O", 0.8614, 0.664, 0.841], ["O", 0.876, 0.8645, 0.4522], ["O", 0.8991, 0.6991, 0.9205], ["O", 0.3482, 0.8863, 0.6396], ["La", 0.4966, 0.4346, 0.5398], ["La", 0.2464, 0.8023, 0.8301], ["Al", 0.4564, 0.6808, 0.903], ["La", 0.9971, 0.9919, 0.8885], ["O", 0.4358, 0.0209, 0.7312], ["La", 0.4273, 0.8111, 0.7023], ["O", 0.9058, 0.3679, 0.6797], ["O", 0.9733, 0.0893, 0.7399], ["O", 0.1177, 0.1519, 0.5991], ["O", 0.3155, 0.5324, 0.557], ["Al", 0.7095, 0.183, 0.7478], ["O", 0.8102, 0.6879, 0.5627], ["O", 0.6336, 0.1355, 0.454], ["O", 0.8258, 0.4909, 0.9625], ["O", 0.1639, 0.4834, 0.7493], ["O", 0.7692, 0.1522, 0.7004], ["O", 0.4598, 0.9605, 0.8151], ["O", 0.1759, 0.272, 0.6861], ["O", 0.9213, 0.8766, 0.9876], ["O", 0.1795, 0.8176, 0.6937], ["La", 0.7206, 0.7427, 0.8997], ["Al", 0.9489, 0.5718, 0.9433], ["La", 0.3848, 0.2147, 0.7035], ["O", 0.6004, 0.8246, 0.6669], ["O", 0.5819, 0.2656, 0.7371], ["O", 0.1153, 0.6713, 0.5503], ["O", 0.653, 0.4971, 0.6816], ["O", 0.4798, 0.6067, 0.7393], ["O", 0.7521, 0.4668, 0.5198], ["O", 0.0863, 0.7813, 0.8815], ["O", 0.9498, 0.0181, 0.5625], ["O", 0.8032, 0.8909, 0.6227], ["Al", 0.4203, 0.8879, 0.593], ["O", 0.0235, 0.5669, 0.6648], ["Al", 0.0007, 0.6511, 0.8663], ["O", 0.0391, 0.0173, 0.4762], ["O", 0.338, 0.2338, 0.6278], ["Al", 0.8834, 0.0465, 0.6993], ["O", 0.3118, 0.3981, 0.8545], ["O", 0.1343, 0.6284, 0.4498], ["Al", 0.7978, 0.391, 0.5722], ["O", 0.2501, 0.9666, 0.9503], ["O", 0.9452, 0.063, 0.6519], ["O", 0.7205, 0.3356, 0.8748], ["O", 0.5859, 0.2603, 0.952], ["Al", 0.1845, 0.2546, 0.6316], ["O", 0.1308, 0.1642, 0.7941], ["O", 0.2574, 0.7165, 0.7641], ["O", 0.5766, 0.1574, 0.6243], ["O", 0.1236, 0.394, 0.616], ["O", 0.2316, 0.9852, 0.8647], ["Al", 0.2479, 0.0742, 0.909], ["O", 0.1037, 0.6094, 0.8251]]}, "definitions": "The barrier for holes is the channel's valence edge less the insulator's, and that for electrons is the insulator's conduction edge less the channel's. By our own rule, the glass's valence edge passes over one filled level for every 20 anions, which in oxides usually puts it 0.2 to 0.7 eV under the highest, and with nitrogen can put it further. Its conduction edge passes over up to as many empty levels that are spread over fewer than ten atoms.", "run_times": ["r²SCAN and HSE06 on the channel's crystal in our DFT code (8 atoms): 44 s on 16 vCPUs (Intel Xeon).", "melt, quench and vibrations of the glass with PET-MAD, 6 runs (105 atoms): 854 to 948 s each on 4 vCPUs (Intel Xeon).", "r²SCAN relaxation of the glass in our DFT code, 6 runs (105 atoms): 147 to 746 s each on 16 vCPUs (AMD EPYC, Intel Xeon).", "levels of the glass in our DFT code, once with HSE06 and twice with dielectric-dependent PBE0, 6 runs (105 atoms): 318 to 396 s each on 16 vCPUs (AMD EPYC, Intel Xeon).", "melt and quench of the insulator on the channel with PET-MAD, 10 runs (234 atoms): 1,223 to 1,320 s each on 16 vCPUs (AMD EPYC).", "r²SCAN relaxation of the stack in our DFT code, 10 runs (234 atoms): 222 to 521 s each on 16 vCPUs (AMD EPYC, Intel Xeon)."]}